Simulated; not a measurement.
{"film": "amorphous InGaZnO₄ of low density (4.75 g/cm³)", "defect": "one F in place of an O", "series": "F atoms in place of O in amorphous InGaZnO₄ of low density (4.75 g/cm³), from site to site", "method": "Plane-wave PAW DFT in our DFT code, at the one k-point (¼, ¼, ¼) and at the film's own fixed lattice. r²SCAN found the structures, with the middle of a smooth cutoff at 330 eV in the searches and then at 540 eV. HSE06, DD-PBE0 and HISS are single points at those structures, at 510 eV. DD-PBE0 has 1/ε∞ = 0.337 of exact exchange, by the film's calculated ε∞, and HISS is a double range-separated hybrid. An even number of electrons was relaxed without spin, and then tested for a lower magnetic state in r²SCAN, but not in the hybrids. \"HSE06, relaxed\" is no single point, but has each structure converged again in HSE06. At each charge DFT relaxed starting structures about the site. Where a first round of those gave a form of the wanted sort, with an even number of electrons, a learned potential proposed more. The lowest form of that sort was taken, which needn't be the lowest in the cell. Where hops were searched, it then settled, step by step, into any lower minimum that it reaches with its charge kept, either over less than 0.2 eV or, if that minimum is no hop away, by a way no higher than its lowest hop. The film wasn't annealed about it. At +1 it's the ion F⁻ at the chosen O's site, or within 2.5 Å of it. At −1, r²SCAN searched for a form that traps two further electrons on metals, of which one lies within 4.2 Å of that site or of the ion. Where there is none, or the level (+1/−1) lies over the conduction edge, it's a shallow donor as far as this search shows, and any such trap is at most metastable. Its starts had the ion at or beside its site, so that form and level are for an ion that has had no time to diffuse away. Parting into a neutral vacancy and a distant ion is often lower, and is estimated apart, where both were calculated. That adds the vacancy's formation energy to that of the added ion that is its cell's lowest in r²SCAN, with no interaction or barrier. Charge 0 wasn't searched, since all three traps of one electron that we tested gave it to the band in a larger cell. A formation energy has the Fermi level at the same method's conduction edge, counts F from ½F₂ and O from ½O₂ at rest, and has Kumagai and Oba's correction for a charge's images. A level (q/q′) is the Fermi level at which those charges' lowest forms tie. Unless they say otherwise, levels are counted from the same method's conduction edge in the perfect cell, with its atoms at rest, so a positive one is in the band. The valence edge is that cell's highest filled level, and a level under it means that the holes would rather be in the band. Two charges' forms may lie at different places, and what is calculated from both then includes the energy of that move. The edges are from a 2×2×2 mesh through Γ. Electrons that spread over more than a quarter of the atoms are the band's, and give no value. Atoms' charges and spins, lengths and harmonic wavenumbers are r²SCAN's, the last with all but the defect's own atoms held. A free energy adds the ideal gases, those atoms' modes and an O₂'s spin states, less the chosen O's three modes for each O of the film that those atoms include or replace, and no other change in the film's vibrations or edges. To see whether the glass itself had relaxed, each of r²SCAN's forms was undone and relaxed, which can miss a gain. A form one hop away wasn't, and may include one. It's the end of a hop that was recorded, and others may end lower. In, Ga and Zn count as bonded to O, F or N within 2.65, 2.35 and 2.5 Å, and to Cl within 0.35 more. Two anions are bonded within 2.1 Å, or 2.3 with Cl. A metal's count of O leaves out an added O₂. Its bond to O is broken or made if it passes that length by 0.15 Å on both sides. Coordinates are in Å from the middle of the defect's anions, or from the O that has most of a lone hole, as are a form's distances to the chosen site and to other forms. The film's change leaves out any atom that is added or taken out, with its bonds.", "film's_making": "The film is modelled by 8 cubic, periodic and stoichiometric cells of 168 atoms, with no surface and no hydrogen of their own. A learned potential cooled each from a melt, at 10 K/ps from 1,900 to 700 K, in a swollen box that it then released, which left it less dense, with wider voids. r²SCAN relaxed the cells to zero pressure, though a cube keeps a shear stress of about 1 GPa, and aged them: it put a vacancy (neutral, and +2) or a proton at each O, or a hydride beside each metal atom, relaxed, undid that and relaxed again, and kept any form that was over 0.04 eV lower with no O–O or metal–metal bond. A wider search can still find lower ones. A sputtered or ALD film isn't made so, and its structure may differ.", "known_errors": "At 30 sites of ten such defects in three compositions, r²SCAN's search was repeated with up to twice the starts and other random shakes. Of their 55 forms, 51 kept their energy within 0.05 eV. The other four differed by 0.3 to 0.5 eV (20 to 35% of r²SCAN's mean gap), two each way, so a search can miss a lower form. The two that fell were among the five traps beside F or Cl, so the level (+1/−1) may well be too high, there by 0.15 eV. In cells four times as large, relaxed again in r²SCAN at the lower cutoff and with no new search, 55 formation energies moved by 0.13 eV, and 39 levels by 0.12 (root mean squares; both about 9% of that gap). Those of charged added O, of two holes and of two trapped electrons moved by up to 0.5. At the same structures, 16 r²SCAN levels differed in VASP by 0.04 eV, and 47 formation energies by 0.08 (root mean squares; 3 and 6% of that gap). From each method's conduction edge, 27 two-electron levels of added O, and of N, F or Cl in an O's place, lay on average 0.60 eV higher in r²SCAN than in the RPA with G₀W₀'s edge, and 0.42 higher in HSE06 (20 and 14% of G₀W₀'s gap). DD-PBE0's and HISS's differed from the RPA's by 2 and 4% of it (root mean squares).", "lab_check": "No energy or level of this defect in an amorphous film was compared with a measurement, so those and their trends with composition are unchecked. In crystals, the enthalpies of making ZnF₂ and GaF₃ from their metals' oxides and F₂, with O₂ given off, were compared with measured ones, at 298 K and with r²SCAN's harmonic modes. HSE06's were 2.5% off (0.05 eV for each F; a root mean square), within our bar of 0.2 eV, r²SCAN's and DD-PBE0's 3%, and HISS's 6%. In crystalline In₂O₃ and ZnO, r²SCAN's search found no form that traps further electrons. That agrees with measured films of In₂O₃ and (Mg,Zn)O, in which F is a shallow donor, though most of their F gives no carrier. HSE06's gap of amorphous InGaZnO₄ is 21% under measured ones, and DD-PBE0's and HISS's are 8 to 9% over.", "cell": {"atoms": "In24 Ga24 Zn24 O96", "side_Å": 13.65, "film's_density_g/cm³": 4.75}, "site": "cell 3, site 119 (InZn3), an O that was chosen at random, apart from its cell's others", "that_O_in_the_perfect_film": {"its_metals_(and_how_many_O_each_has)": "Zn at 1.95 Å (4 O), Zn at 2.00 Å (4 O), Zn at 2.05 Å (4 O), In at 2.06 Å (6 O)", "Bader_charge_e": -1.29, "electron's_potential_energy_over_the_mean_at_O_eV": 0.25, "atoms_within_3.5_Å_of_it_xyz": "O 0.00 0.00 0.00; Zn -1.31 0.97 1.07; Zn -0.14 1.16 -1.63; Zn 1.91 0.65 0.35; In 0.53 -1.97 -0.30; O 1.77 1.38 -1.39; O -0.22 1.09 2.64; O -1.40 2.39 -0.76; O 0.83 -2.03 1.99; O 0.86 -1.39 -2.54; O -1.62 -2.55 0.47; O 2.63 -1.54 -0.50; Zn 1.12 -0.29 3.02; O -3.15 0.65 0.58; O 2.76 0.42 1.97"}, "cell's_gap_eV": {"r²SCAN": 1.5, "HSE06": 2.6, "DD-PBE0": 4.14, "HISS": 3.46, "HSE06, relaxed": 2.64}, "calculated_static_permittivity_in_the_correction": 8.0, "charges": [{"charge": "+1", "starting_structures": "24", "it_is": "a fluoride ion", "its_anions": [{"atom": "F", "its_metals_(and_how_many_O_each_has)": "Zn at 2.05 Å (3 O), Zn at 2.07 Å (3 O), In at 2.13 Å (5 O)", "Bader_charge_e": -0.79}], "from_the_chosen_site_Å": 0.54, "film's_change": {"furthest_move": "Zn by 1.12 Å", "move_over_0.5_Å": "1 Zn and 2 O", "bonds_broken": "1 Zn–O", "bonds_made": "1 In–O, 1 Ga–O and 2 Zn–O"}, "atoms_within_3.5_Å_xyz": "F 0.00 0.00 0.00; Zn 0.37 1.43 -1.43; Zn -0.92 1.35 1.27; In 1.12 -1.81 -0.09; O -0.94 2.54 -0.51; O -1.22 -2.37 0.72; O 2.21 1.46 -1.02; O 1.29 -1.23 -2.23; O 0.34 1.26 2.65; O -2.73 0.87 0.82; O 1.35 -1.71 2.04; Zn -0.55 -2.16 2.48; O -0.15 1.03 -3.20", "its_own_atoms'_wavenumbers_cm⁻¹": [419, 314, 158], "formation_energy_eV": {"r²SCAN": -1.43, "HSE06": -1.19, "DD-PBE0": -0.57, "HISS": -0.82, "HSE06, relaxed": -1.16}, "of_which_the_images'_correction_in_r²SCAN_eV": 0.12, "to_add_for_a_free_energy_eV": {"against": "1 bar of F₂ and 0.2 bar of O₂", "100 °C": -0.07}}, {"charge": "−1", "starting_structures": "42, of which 30 shared their charge with a band, or had no bond to hold it", "it_is": "a fluoride ion, with two electrons trapped near it", "its_anions": [{"atom": "F", "its_metals_(and_how_many_O_each_has)": "Zn at 2.05 Å (3 O), Zn at 2.07 Å (3 O), In at 2.22 Å (2 O)", "Bader_charge_e": -0.8}], "trapped_electrons": {"of_the_highest_filled_level": "In with 2 O has 35% (and gains 1.01 e)"}, "from_the_chosen_site_Å": 0.42, "film's_change": {"furthest_move": "In by 2.18 Å", "move_over_0.5_Å": "1 In, 2 Zn and 1 O", "bonds_broken": "3 In–O and 1 Zn–O", "bonds_made": "1 Zn–O"}, "atoms_within_3.5_Å_xyz": "F 0.00 0.00 0.00; Zn 2.05 0.16 0.00; Zn -1.20 1.50 0.76; In -1.24 -0.94 -1.58; O -0.10 1.41 2.28; Zn 0.03 1.58 -2.23; O 1.76 1.34 -1.62; O 1.01 -1.76 1.92; O -1.62 -2.47 0.02; Zn 1.18 -0.04 2.77; Zn -0.83 -2.28 1.79; O -1.26 2.52 -1.12; O -3.00 0.87 0.27; O 2.82 -1.35 -0.97; O 2.89 0.50 1.64; O 0.79 -1.24 -3.03", "its_own_atoms'_wavenumbers_cm⁻¹": [338, 307, 203], "trapped_electrons'_Kohn–Sham_level_from_the_conduction_edge_eV": {"r²SCAN": -0.44, "HSE06": -1.03, "DD-PBE0": -2.28, "HISS": -1.47, "HSE06, relaxed": -1.16}, "formation_energy_eV": {"r²SCAN": 0.93, "HSE06": 0.69, "DD-PBE0": 0.2, "HISS": 0.62, "HSE06, relaxed": 0.65}, "of_which_the_images'_correction_in_r²SCAN_eV": 0.15, "to_add_for_a_free_energy_eV": {"against": "1 bar of F₂ and 0.2 bar of O₂", "100 °C": -0.07}}], "between_the_charges'_forms_in_r²SCAN_Å": {"+1 and −1": 0.7}, "levels_from_the_conduction_edge_eV": {"(+1/−1)": {"r²SCAN": 1.18, "HSE06": 0.94, "DD-PBE0": 0.38, "HISS": 0.72, "HSE06, relaxed": 0.9}}, "stablest_of_these_charges_at_the_conduction_edge,_before_any_hop": {"r²SCAN": "+1", "HSE06": "+1", "DD-PBE0": "+1", "HISS": "+1", "HSE06, relaxed": "+1"}, "those_methods_agree_on_it": true, "formation_energy_of_this_site's_bare_vacancy,_before_any_settling_elsewhere,_by_charge_eV": {"+2": {"r²SCAN": 3.27, "HSE06": 3.57, "DD-PBE0": 5.02, "HISS": 4.71, "HSE06, relaxed": 3.64}, "0": {"r²SCAN": 3.29, "HSE06": 3.24, "DD-PBE0": 3.44, "HISS": 3.72, "HSE06, relaxed": 3.22}}, "energy_of_filling_it_from_½F₂,_with_electrons_at_the_conduction_edge_eV": {"from charge 0 to +1": {"r²SCAN": -4.72, "HSE06": -4.42, "DD-PBE0": -4.01, "HISS": -4.54, "HSE06, relaxed": -4.38}, "from charge +2 to +1": {"r²SCAN": -4.69, "HSE06": -4.76, "DD-PBE0": -5.59, "HISS": -5.53, "HSE06, relaxed": -4.8}}, "if_it_parts_into_that_vacancy_and_a_distant_ion": {"added_ions_compared_in_this_cell": 2, "formation_energy_of_the_lowest_at_−1_eV": {"r²SCAN": -3.38, "HSE06": -3.33, "DD-PBE0": -4.02, "HISS": -3.85, "HSE06, relaxed": -3.36}, "its_sum_with_the_neutral_vacancy's_eV": {"r²SCAN": -0.08, "HSE06": -0.09, "DD-PBE0": -0.58, "HISS": -0.13, "HSE06, relaxed": -0.13}, "that_sum_over_the_searched_form_at_−1_eV": {"r²SCAN": -1.02, "HSE06": -0.78, "DD-PBE0": -0.77, "HISS": -0.74, "HSE06, relaxed": -0.78}, "level_(+1/−1)_with_that_sum,_from_the_conduction_edge_eV": {"r²SCAN": 0.67, "HSE06": 0.55, "DD-PBE0": -0.01, "HISS": 0.35, "HSE06, relaxed": 0.51}}, "notes": ["At charge +1, this is the form into which it settled while its hops were searched, 0.07 eV under the first search's lowest in r²SCAN. ", "At charge −1, in r²SCAN, the highest filled level lies within 0.55 eV of the conduction edge, so in a larger cell the band may take its electrons.", "In r²SCAN, HSE06, DD-PBE0, HISS and relaxed HSE06 it's a shallow donor here, unless the ion can leave its site behind, and this form at −1 is at most metastable."], "note_on_the_runs": "A run of rough relaxations has up to four, with the time of all and the steps of the longest.", "run_times": ["rough r²SCAN relaxations of a search, in our DFT code, 35 runs (168 atoms): 99 to 2,567 s each on 4 vCPUs (AMD EPYC, Intel Xeon).", "relaxations with a learned potential, and not DFT (168 atoms): 6 s on one shared H100.", "r²SCAN relaxation and single point, in our DFT code, 4 runs (168 atoms): 222 to 573 s each on 8 vCPUs (AMD EPYC, Intel Xeon).", "single points in HSE06, DD-PBE0, HISS, with the search for lower states, in our DFT code, 3 runs (168 atoms): 45 to 57 s each on one H100.", "HSE06 relaxation and single point, in our DFT code, 3 runs (168 atoms): 25 to 33 s each on one H100.", "r²SCAN force constants by finite differences, in our DFT code, 4 runs (168 atoms): 302 to 908 s each on 8 vCPUs (AMD EPYC, Intel Xeon).", "the molecule F₂ in each method, with its modes, in our DFT code (2 atoms): 210 s on 8 vCPUs (Intel Xeon).", "the molecule O₂ in each method, in our DFT code (2 atoms): 75 s on one H200.", "rough r²SCAN relaxations of a search, in our DFT code (168 atoms): 65 s on 8 vCPUs (AMD EPYC).", "single points in HSE06, DD-PBE0, HISS, with the search for lower states, in our DFT code (168 atoms): 40 s on one H200.", "HSE06 relaxation and single point, in our DFT code (168 atoms): 25 s on one H200.", "single points in r²SCAN, HSE06, DD-PBE0, HISS, with the search for lower states, in our DFT code (168 atoms): 146 s on one H200.", "single points in HSE06, with the search for lower states, in our DFT code (168 atoms): 39 s on one H200."]}